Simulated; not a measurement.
{"step": "CCHCHC* → CCHCC* + H*", "face": "Mo(110)", "about": "Part of a network of reactions for the thermal atomic layer deposition of Mo on itself. The slab was cut from the crystal at rev-vdW-DF2's lattice (a = 3.149 Å), and is 6.7 Å thick, with its lowest 50% of atoms held. In rev-vdW-DF2's tests of this slab with Cl, CO and an adatom, a finer k-mesh than the energies' moved an energy of adsorption by up to 0.03 eV (1.5%), a wider cell (where the site was the same) by 0.02 eV (0.8%), and more held layers by 0.02 eV (0.9%), where the percentages are of those energies' mean size. ", "method": "Plane-wave PAW DFT in our DFT code. rev-vdW-DF2 made the structures and vibrations, from starts that learned potentials proposed, and r²SCAN+rVV10, optB88-vdW and RPBE are single points on those structures. optB88-vdW is close kin to rev-vdW-DF2, so their agreement shows little, and RPBE has no dispersion, so it binds large fragments too weakly. A star marks what is adsorbed. Each fragment is alone in its cell on a clean face, where a film that grows is crowded and rough. Energies are electronic, with no zero-point energy unless they say so. The slab is Mo64, with its lowest 32 atoms held, in a cell of 1.12 nm² by 22.5 Å, with a dipole correction. Its k-mesh is 2×2 shifted for structures and 3×3 for energies, which are extrapolated from a Gaussian smearing of 0.2 eV. Each energy had a search for lower electronic states. rev-vdW-DF2's also tested for a magnet, and the other methods have spin only where it found one. Wavenumbers are with the slab held still, so by the reduced mass the stretch of a bond to one of its atoms is too low, by up to about half where that atom is much the lighter. Reactants and products are each at their lowest found, and apart, from runs that aren't among those timed here. Atoms count as bonded within 1.22 times the sum of their covalent radii plus 0.1 Å, and hollows of different stacking aren't told apart.", "search": "The learned potential PET-MAD began 18 scans and 40 guesses with the bonds half made, and refined the lowest, which it also tried at 24 other places. Another learned potential climbed from 32 copies of the lowest tops. DFT tried 2 of the lowest paths, and a lower one may exist. Moves between sites and conformers are taken to be faster than the step. One calculator jumped between all these structures, which is the likely cause of any warning on its trajectory's energy.", "known_errors": ["Against 15 barriers of small molecules on Ru, Rh, Ir and NiAl, derived from measurements (three are those of functionals that match molecular beams, one of them RPBE), the mean absolute error was 0.41 eV (46% of the mean size) in rev-vdW-DF2, 0.50 (55%) in r²SCAN+rVV10, 0.35 (39%) in optB88-vdW and 0.16 (18%) in RPBE. On average rev-vdW-DF2 put the 7 from the gas 0.56 eV (77%) too low, the 5 splittings on the surface 0.29 eV (31%) too low and the 3 recombinations 0.28 eV (22%) too high. In rev-vdW-DF2, 29 differences between them of over 0.2 eV (0.87 on average) were 58% off, and 86% had the right sign. So rev-vdW-DF2 missed our pass mark (0.2 eV and 25%, with differences under 50% off and 85% right in sign). RPBE met it. Trends between faces are barely tested. No measured case had a halogen, a precursor or a large ligand, or was on Mo or a silicide.", "A random 162 steps were searched again on PET-MAD alone, about three times as hard and from another seed. In rev-vdW-DF2 its top was over 0.1 eV lower (about 14% of a typical barrier) in 24, and that much higher in 11. Only 10 of the lower ones were converged saddles that lead to the products, and those were at most 0.5 eV lower.", "As a test of the program alone, VASP made r²SCAN+rVV10 single points on the same structures for 1099 steps of smaller fragments without spin. Its barriers differed from our DFT code's by a mean 0.004 eV (0.6% of their mean size), and by at most 0.03."], "outcome": "The top is a saddle that was converged on DFT's forces, with a negative curvature along its mode. DFT relaxations from its two sides gave the structures before and after it. Those could stop at 0.05 eV/Å, so either may be a shelf and no true minimum.", "top_above_the_reactants_eV": {"rev-vdW-DF2": 0.96, "r²SCAN+rVV10": 1.0, "optB88-vdW": 1.04, "RPBE": 1.05, "range": "0.09 eV, 9% of their mean size (0.08 eV without RPBE)"}, "reaction_energy_eV": {"rev-vdW-DF2": -0.01, "r²SCAN+rVV10": -0.05, "optB88-vdW": 0.05, "RPBE": 0.08, "range": "0.13 eV, of values near zero (0.10 eV without RPBE)", "signs": "differ"}, "rates": {"about": "By transition-state theory, at kT/h over the highest in free energy of the top and the two sides, with no tunnelling, diffusion or count of equivalent paths. Where two fragments meet, a constant is per site, and is to be multiplied by both coverages. The adsorbate's atoms vibrate harmonically on a rigid slab, with imaginary modes and those under 50 cm⁻¹ raised to that, which understates the entropy of what is loosely bound.", "°C": [200, 300, 400], "forward": {"rev-vdW-DF2_zero_point_change_to_the_top_eV": -0.14, "rev-vdW-DF2_prefactor_over_the_top_at_300_°C_per_s": "4.7e+12", "log10_rate_constant_per_s": {"rev-vdW-DF2": [3.9, 5.5, 6.6], "r²SCAN+rVV10": [3.5, 5.1, 6.3], "optB88-vdW": [3.0, 4.8, 6.0], "RPBE": [2.9, 4.7, 5.9], "range": [1.0, 0.8, 0.7], "range_without_RPBE": [0.9, 0.7, 0.6]}}, "backward": {"rev-vdW-DF2_zero_point_change_to_the_top_eV": 0.0, "rev-vdW-DF2_prefactor_over_the_top_at_300_°C_per_s": "6.3e+12", "log10_rate_constant_per_s": {"rev-vdW-DF2": [2.4, 4.2, 5.5], "r²SCAN+rVV10": [1.6, 3.5, 4.9], "optB88-vdW": [2.2, 4.1, 5.4], "RPBE": [2.3, 4.2, 5.5], "range": [0.8, 0.7, 0.6], "range_without_RPBE": [0.8, 0.7, 0.6]}}}, "in_rev-vdW-DF2": {"apart": {"CCHCHC*": "C to 3 Mo (×2); C to 2 Mo; C to 1 Mo", "CCHCC*": "C to 3 Mo (×3); C to 1 Mo", "H*": "H to 3 Mo"}, "along_the_path": {"before": {"eV_against_the_top_on_the_structures_mesh": -0.23, "parting_C2–H3_Å": 1.15, "bonded": "C to 4 Mo; C to 2 Mo; H to 1 Mo; C to 1 Mo; C to 3 Mo"}, "top": {"eV_against_the_top_on_the_structures_mesh": 0.0, "parting_C2–H3_Å": 1.43, "bonded": "C to 3 Mo (×2); C to 2 Mo; H to 1 Mo; C to 1 Mo"}, "after": {"eV_against_the_top_on_the_structures_mesh": -0.97, "parting_C2–H3_Å": 2.88, "bonded": "C to 3 Mo (×3); H to 3 Mo; C to 1 Mo"}}, "at_the_top": {"bonds_to_the_slab_Å": {"C1–Mo(s)": [2.14, 2.16, 2.22], "C2–Mo(s)": [2.17, 2.41], "H3–Mo(s)": [1.8], "C4–Mo(s)": [2.24], "C6–Mo(s)": [2.11, 2.11, 2.18]}, "own_bonds_Å": {"C1–C2": 1.4, "C2–C4": 1.44, "C4–H5": 1.09, "C4–C6": 1.45}, "bader_charge_e": -2.01, "bader_charges_e": {"C1": -0.71, "C2": -0.34, "H3": -0.11, "C4": -0.1, "H5": 0.07, "C6": -0.81}, "work_function_eV": {"clean": 4.84, "with_it": 4.78}, "d_band_centre_of_the_bonded_atoms_when_clean_eV": -0.21, "largest_move_of_a_slab_atom_Å": 0.2, "wavenumbers_cm-1": "772i 243 280 361 410 433 480 507 521 642 745 824 947 1081 1195 1347 1694 3066", "structure_Å": "C1 0.00 0.00 1.38; C2 1.35 -0.08 1.76; H3 2.13 1.10 1.62; C4 2.46 -0.89 2.18; H5 2.38 -1.65 2.96; C6 3.67 -0.61 1.42; Mo(s) -1.42 1.06 0.14; Mo(s) -0.56 -1.57 0.03; Mo(s) 1.26 1.24 0.05; Mo(s) 2.24 -1.51 0.04; Mo(s) 4.04 1.00 0.10; Mo(s) 5.02 -1.57 0.12"}}, "run_times": ["a search for a fragment's poses with the learned potential PET-MAD (70 atoms): 234 s on 16 vCPUs (AMD EPYC).", "a search for a step's saddles with the learned potential PET-MAD (70 atoms): 277 s on 16 vCPUs (AMD EPYC).", "rev-vdW-DF2 search for a saddle and its ends in our DFT code, with the learned potential PET-MAD choosing the steps (70 atoms): 483 s on 16 vCPUs (AMD EPYC).", "rev-vdW-DF2 relaxation of a slab in our DFT code (64 atoms): 29 s on 16 vCPUs (AMD EPYC).", "rev-vdW-DF2 single point on a slab in our DFT code, with a search for lower electronic states, 3 runs (64 to 70 atoms): 19 to 252 s each on 16 vCPUs (AMD EPYC).", "r²SCAN+rVV10 single point on a slab in our DFT code, with a search for lower electronic states, 2 runs (64 to 70 atoms): 123 to 136 s each on 16 vCPUs (AMD EPYC).", "optB88-vdW single point on a slab in our DFT code, with a search for lower electronic states, 2 runs (64 to 70 atoms): 37 to 43 s each on 16 vCPUs (AMD EPYC).", "RPBE single point on a slab in our DFT code, with a search for lower electronic states, 2 runs (64 to 70 atoms): 32 to 36 s each on 16 vCPUs (AMD EPYC).", "searches for saddles and their ends with a learned potential, and not DFT (70 atoms): 8 s on one shared H100.", "rev-vdW-DF2 force constants of an adsorbate by finite differences in our DFT code (70 atoms): 451 s on 16 vCPUs (AMD EPYC)."]}